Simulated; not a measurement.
{"formula": "Pd2MnSn", "space_group": "Fm-3m", "property": "relaxed structure and ground state", "method": {"name": "r²SCAN", "program": "ABINIT 10.8.3", "in_general": "The crystal is relaxed with density functional theory in ABINIT, a plane-wave PAW code, using r²SCAN, a meta-GGA functional, with spin. DFT starts from a learned potential's guess (PET-MAD or PET-OMat) where that lies near the starting structure, and from the starting structure too where the guess goes far. A few collinear magnetic orders are tried wherever a moment survives, and the relaxation keeps the starting symmetry unless such an order lowers it. All this is at 0 K, for perfectly ordered crystals, without zero-point energy, spin–orbit coupling, a Hubbard U or long-range dispersion forces. ABINIT's PAW files are the JTH set, which was made with PBE.", "caveats": ["Grey tin, the reference for Sn, really lies about 0.02 eV per atom below white tin, the metal (Mehl et al., arXiv:2010.07168), and r²SCAN makes that 0.13. So a metal's formation energy can be about 0.1 eV too high for each Sn atom, as our fit to measured intermetallics also finds, with a wide scatter. That changes its energy above competing phases only as far as elemental Sn is one of those competing phases.", "In our tests r²SCAN made most magnetic metals' net moments too large, a few by over half. A weak moment can be several times too large, and even a large one may not be real."]}, "notes": ["Grey tin, the reference for Sn, really lies about 0.02 eV per atom below white tin, the metal (Mehl et al., arXiv:2010.07168), and r²SCAN makes that 0.13. So a metal's formation energy can be about 0.1 eV too high for each Sn atom, as our fit to measured intermetallics also finds, with a wide scatter. That changes its energy above competing phases only as far as elemental Sn is one of those competing phases.", "In our tests r²SCAN made most magnetic metals' net moments too large, a few by over half. A weak moment can be several times too large, and even a large one may not be real."], "values": {"volume_Å3_per_atom": 16.41, "density_g_per_cm3": 9.78, "formation_energy_eV_per_atom": -0.522, "band_gap_eV": 0.0, "magnetic_order": "ferromagnetic", "net_spin_moment_μB_per_formula_unit": 4.39, "largest_atomic_spin_moment_μB": 4.21}, "structure": {"cell": {"a": 6.403}, "sites": [["Pd", "8c", 0.25, 0.25, 0.25], ["Mn", "4a", 0, 0, 0], ["Sn", "4b", 0.5, 0.5, 0.5]], "relaxed_in": "r²SCAN", "starting_structure": "a measured one from the Crystallography Open Database", "before_relaxation": {"space_group": "Fm-3m", "cell": {"a": 6.383}, "sites": [["Pd", "8c", 0.25, 0.25, 0.25], ["Mn", "4a", 0, 0, 0], ["Sn", "4b", 0.5, 0.5, 0.5]]}}, "measured": ["Measured at an unlisted temperature: a = 6.383 Å (Physica Status Solidi, Sectio A: Applied Research 3, 959, 1970; COD 1538726). The relaxed volume is 0.9% larger."], "notes_on_the_results": {"notes": ["Relaxed Pd₂MnSn: space group Fm-3m, 4 atoms in the primitive cell, 16.41 Å³ per atom, 9.78 g/cm³", "Neighbours: Pd has 4 Mn at 2.77 Å, 4 Sn at 2.77 Å and 6 Pd at 3.20 Å. Mn has 8 Pd at 2.77 Å and 6 Sn at 3.20 Å. Sn has 8 Pd at 2.77 Å and 6 Mn at 3.20 Å.", "Formation energy: −0.522 eV per atom, from fcc Pd (space group Fm-3m, ferromagnetic in r²SCAN, unlike the real metal; the moments lower it by about 10 meV per atom), antiferromagnetic δ-Mn (space group Im-3m, lower in r²SCAN than its usual form) and grey Sn (space group Fd-3m).", "Magnetism: ferromagnetic, with a net moment of 4.39 μB per formula unit (μ₀M = 0.779 T). The moments within atomic spheres, whose radii are about 0.4 of each atom's shortest bond and so grow with it, are Pd 0.08, Mn 4.21, Sn −0.04 μB.", "This is the lowest state found from five collinear starts. On the structure relaxed from parallel spins, rougher runs with fewer k-points give the states these energies in meV per Mn, by the share of Mn–Mn pairs that are opposed: parallel, 0; 1/4 at 4.53 Å and half at 6.40 Å, +33; 2/3 at 4.53 Å and 1/3 at 6.40 Å, +41; half at 4.53 Å and all at 6.40 Å, +48. With each relaxed and with the full k-points, the best other state of short period lies 31 meV per Mn higher. An order that turns over less often, as with two layers up and two down, or unevenly, as with one spin in four, lies closer to parallel spins, at +23 meV per Mn with the full k-points, but isn't counted as the best other state. The list leaves out further states, from +73 up.", "Band gap (r²SCAN): none, so it is a metal. The density of states at the Fermi level, averaged over about 0.1 eV, is 0.38 per eV per atom. Its spin polarisation is 11%, in favour of the minority spin."]}, "run_times": {"this_calculation": ["ABINIT, r²SCAN single point, 10 runs (spin-polarised): from 1.9 min (4 atoms, 4×4×4 k-mesh, light settings) to 1.8 h (16 atoms, 196 k-points) on 16 vCPUs, summing to 4.4 h.", "The learned potential PET-OMat, finite-difference Hessian to precondition DFT's relaxation, 4 runs: from 9 s (4 atoms) to 11 s (8 atoms) on 4 vCPUs, summing to 41 s.", "ABINIT, r²SCAN relaxation, 4 runs (spin-polarised, 2 steps): from 3.3 min (4 atoms, 7×7×7 k-mesh) to 74 min (16 atoms, 100 k-points) on 16 vCPUs, summing to 1.9 h.", "ABINIT, r²SCAN single point with band energies (4 atoms, 12×12×12 k-mesh, bands at 72 k-points, spin-polarised): 6.3 min on 16 vCPUs (AMD EPYC).", "Together these used 102 vCPU-hours."]}}